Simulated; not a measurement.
{"formula": "Ca3Rh2Zn9", "space_group": "Immm", "property": "Bader charges", "method": {"name": "r²SCAN, with Bader's analysis of the density", "program": "our DFT code", "known_error": "In our tests on over 100 crystals, our DFT code's and VASP's mean charges of an element differed by 0.01 e in the median, and by about 0.3 e at most, in perchlorates, where our DFT code's match a calculation with all the electrons."}, "notes": ["Sites are numbered by element in the order of the structure's list, and are given only where an element's atoms differ by 0.05 e or more.", "A Bader charge is not an oxidation state: in a salt it's usually smaller, and in an alloy it also counts how the atoms share the space.", "Our own script averages the atoms' charges, and gives any maximum of the density on a bond between two like atoms of a non-metal or metalloid to those atoms.", "Electrons between the atoms, as in an electride, count as an atom's unless the density has a maximum there."], "values": {"mean_charges_e": {"Ca": 1.37, "Rh": -0.92, "Zn": -0.25}, "charges_of_unlike_sites_e": {"Zn1": -0.02, "Zn2": -0.22, "Zn3": -0.35}, "mean_basin_volumes_Å3": {"Ca": 13.6, "Rh": 21.3, "Zn": 18.4}}, "structure": {"cell": {"a": 4.253, "b": 9.144, "c": 12.797}, "sites": [["Ca", "2a", 0, 0, 0], ["Ca", "4i", 0, 0, 0.3049], ["Rh", "4h", 0, 0.1827, 0.5], ["Zn", "2d", 0.5, 0, 0.5], ["Zn", "8l", 0, 0.2794, 0.1198], ["Zn", "8l", 0, 0.3552, 0.3381]], "relaxed_in": "r²SCAN", "starting_structure": "a calculated one from the Alexandria database"}, "ground_state": {"method": "r²SCAN", "program": "our DFT code", "energy_above_hull_meV_per_atom": 25, "magnetic_order": "none"}, "run_times": {"this_property": ["Our DFT code, r²SCAN single point with Bader charges (14 atoms, 400 k-points): 18 s on 16 vCPUs (AMD EPYC)."]}}